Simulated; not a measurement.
{"formula": "Sr3CaMnO6", "space_group": "R-3c", "property": "magnetic ground state among collinear orders", "method": {"name": "r²SCAN+U (U = 1.7 eV on Mn)", "program": "dft", "known_error": "On oxides and halides with a U in our tests, it told rightly whether a magnet has a net moment or is an antiferromagnet in 158 of 184, missed measured ordered moments by 0.3 μB on average, and gave an order to 10 of 11 that really have none. Its competing phases and elements may have used one too. Put on one zero, their energies agreed within 0.13 meV per atom in nine of ten, but about one magnetic run in fifty ended in another state."}, "notes": ["The moments are spins alone, and a site's is that within a sphere whose radius is about 0.4 of its atom's shortest bond.", "In our tests on oxides, the gap in r²SCAN with a U missed measured ones by 0.5 eV on average, and was about as often too wide as too narrow."], "caution": "Some of these results are doubtful; see the notes after them.", "values": {"magnetic_order": "antiferromagnetic", "kind_of_order_is_decided_in_this_method": true, "net_moment_μB_per_formula_unit": 0.0, "site_moments_μB": {"Mn": [2.67, -2.67]}, "list_of_orders": [{"order": "the ground state's order (spins opposed in all of the Mn–Mn pairs at 5.69 Å, all at 5.88 Å and none at 6.73 Å)", "energy_meV_per_magnetic_atom": -2.0}, {"order": "spins opposed in all of the Mn–Mn pairs at 5.69 Å, 1/3 at 5.88 Å and 2/3 at 6.73 Å", "energy_meV_per_magnetic_atom": -1.1}, {"order": "spins opposed in half of the Mn–Mn pairs at 5.69 Å, half at 5.88 Å and 1/3 at 6.73 Å", "energy_meV_per_magnetic_atom": -0.8}, {"order": "spins opposed in half of the Mn–Mn pairs at 5.69 Å, half at 5.88 Å and all at 6.73 Å", "energy_meV_per_magnetic_atom": -0.3}, {"order": "parallel spins", "energy_meV_per_magnetic_atom": 0}]}, "structure": {"cell": {"a": 9.634, "c": 11.371}, "sites": [["Sr", "18e", 0.3643, 0, 0.25], ["Ca", "6a", 0, 0, 0.25], ["Mn", "6b", 0, 0, 0], ["O", "36f", 0.0217, 0.1733, 0.3988]], "relaxed_in": "r²SCAN+U (U = 1.7 eV on Mn)", "starting_structure": "a guess, made by putting other elements into another crystal's structure, and relaxing or resizing it with learned potentials"}, "ground_state": {"method": "r²SCAN+U", "program": "dft", "energy_above_hull_meV_per_atom": 0}, "notes_on_the_results": {"notes": ["By their coarse meshes of k-points, the list's energies can be several meV off.", "Spins are opposed in all of the Mn–Mn pairs at 5.69 Å and in all at 5.88 Å. The spins form alternating (101) layers, 3.4 Å apart.", "This is the lowest state found from seven collinear starts. The list's distances and energies, per Mn, are from rougher runs with fewer k-points, on the structure relaxed from parallel spins. With the full k-points, and relaxed only where that promised a gain, this state lies 2.0 meV per Mn below parallel spins. Relaxing this order promised next to no gain, so its structure is the one to which the parallel start relaxed. The list leaves out further states, from 0.0 up."]}}